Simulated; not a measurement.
{"formula": "Ca2Cu4AsP3", "space_group": "P-4m2", "property": "electric field gradients and quadrupole couplings", "method": {"name": "r²SCAN", "program": "dft", "known_error": "In our tests on 74 crystals, 83 quadrupole couplings of various elements lay typically 10% from the measured ones, and within 25% four times in five, though small ones can be far off."}, "notes": ["The gradients are for atoms at rest. Vzz is the tensor's principal value of largest size. A coupling is the size of eQVzz/h, for the isotope's tabulated quadrupole moment Q (Stone, IAEA, INDC(NDS)-0833, 2021). A site's number counts its element's sites in the structure's order."], "caution": "Some of these results are doubtful; see the notes after them.", "values": {"sites": {"Ca": {"Vzz_1e21_V_per_m2": 1.02, "asymmetry": 0.03, "isotope": "43Ca", "quadrupole_coupling_size_MHz": 1.01, "highest_NQR_line_MHz": 0.216}, "Cu1": {"Vzz_1e21_V_per_m2": 0.43, "asymmetry": 0.0, "Vzz_axis": "along c", "isotope": "63Cu", "quadrupole_coupling_size_MHz": 2.31, "highest_NQR_line_MHz": 1.16}, "Cu2": {"Vzz_1e21_V_per_m2": 0.49, "asymmetry": 0.0, "Vzz_axis": "along c", "isotope": "63Cu", "quadrupole_coupling_size_MHz": 2.58, "highest_NQR_line_MHz": 1.29}, "Cu3": {"Vzz_1e21_V_per_m2": -4.57, "asymmetry": 0.01, "Vzz_axis": "along c (towards a neighbouring P)", "isotope": "63Cu", "quadrupole_coupling_size_MHz": 24.3, "highest_NQR_line_MHz": 12.1}, "As": {"Vzz_1e21_V_per_m2": -19.3, "asymmetry": 0.0, "isotope": "75As", "quadrupole_coupling_size_MHz": 145, "highest_NQR_line_MHz": 72.4}, "P1": {"Vzz_1e21_V_per_m2": -7.49, "asymmetry": 0.0}, "P2": {"Vzz_1e21_V_per_m2": -0.27, "asymmetry": 0.52}}}, "structure": {"cell": {"a": 4.039, "c": 9.905}, "sites": [["Ca", "2g", 0, 0.5, 0.2395], ["Cu", "1a", 0, 0, 0], ["Cu", "1b", 0.5, 0.5, 0], ["Cu", "2g", 0, 0.5, 0.637], ["As", "1c", 0.5, 0.5, 0.5], ["P", "1d", 0, 0, 0.5], ["P", "2g", 0, 0.5, 0.8667]], "relaxed_in": "r²SCAN", "starting_structure": "a calculated one from the Alexandria database"}, "ground_state": {"method": "r²SCAN", "program": "dft", "energy_above_hull_meV_per_atom": 37, "magnetic_order": "none"}, "notes_on_the_results": {"notes": ["By Löwdin's projections, Cu1's d orbitals hold 9.73 electrons, and dxy + dx²−y² − (dxz + dyz)/2 − dz² is +0.03, with z along the axis of Vzz; Cu2's d orbitals hold 9.73 electrons, and dxy + dx²−y² − (dxz + dyz)/2 − dz² is +0.03, with z along the axis of Vzz; Cu3's d orbitals hold 9.69 electrons, and dxy + dx²−y² − (dxz + dyz)/2 − dz² is 0.00, with z along the axis of Vzz. These counts move charge from anions to cations, so they compare only between sites with like neighbours, and to about 0.03 electron. A positive imbalance makes Vzz more positive, but uneven p orbitals, which aren't counted, often outweigh it.", "At Ca, As, P1 and P2, a coarser mesh of k-points may change the gradient by up to a quarter, or by 0.04 × 10²¹ V/m² where it is small."]}, "run_times": {"this_property": ["r²SCAN single point with electric field gradients (10 atoms, 2,400 k-points): 29 s on 16 vCPUs (AMD EPYC).", "r²SCAN single point with electric field gradients (10 atoms, 1,152 k-points): 52 s on 4 vCPUs (AMD EPYC).", "r²SCAN single point (10 atoms, 576 k-points): 46 s on 4 vCPUs (AMD EPYC).", "Together these used 14 vCPU-minutes."]}}